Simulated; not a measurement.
{"formula": "Fr2RbSiF7", "space_group": "Cmmm", "property": "electric field gradients and quadrupole couplings", "method": {"name": "r²SCAN", "program": "dft", "known_error": "In our tests on 74 crystals, 83 quadrupole couplings of various elements lay typically 10% from the measured ones, and within 25% four times in five, though small ones can be far off."}, "notes": ["The gradients are for atoms at rest. Vzz is the tensor's principal value of largest size. A coupling is the size of eQVzz/h, for the isotope's tabulated quadrupole moment Q (Stone, IAEA, INDC(NDS)-0833, 2021). A site's number counts its element's sites in the structure's order.", "We haven't compared a gradient at Fr1 and Fr2 with measurement, so the known error doesn't cover it.", "The values leave out spin–orbit coupling.", "The remaining notes are on the crystal's structure and ground state.", "Nearly all the compounds of Fr from which the hull is built are copies of like elements' compounds, so a missing competing phase is likelier than usual.", "The gap of a halide in r²SCAN is typically 25 to 35% too narrow, by our tests."], "caution": "Some of these results are doubtful; see the notes after them.", "values": {"sites": {"Fr1": {"Vzz_1e21_V_per_m2": -7.61, "asymmetry": 0.28}, "Fr2": {"Vzz_1e21_V_per_m2": 6.99, "asymmetry": 0.95}, "Rb": {"Vzz_1e21_V_per_m2": 1.15, "asymmetry": 0.39, "Vzz_axis": "along a", "isotope": "87Rb", "quadrupole_coupling_size_MHz": 3.72, "highest_NQR_line_MHz": 1.91}, "Si1": {"Vzz_1e21_V_per_m2": -0.36, "asymmetry": 0.07}, "Si2": {"Vzz_1e21_V_per_m2": -0.31, "asymmetry": 0.98}, "F1": {"Vzz_1e21_V_per_m2": 1.57, "asymmetry": 0.54}, "F2": {"Vzz_1e21_V_per_m2": 11.0, "asymmetry": 0.05}, "F3": {"Vzz_1e21_V_per_m2": 11.3, "asymmetry": 0.0}, "F4": {"Vzz_1e21_V_per_m2": 11.3, "asymmetry": 0.04}, "F5": {"Vzz_1e21_V_per_m2": 11.8, "asymmetry": 0.05}}}, "structure": {"cell": {"a": 11.586, "b": 11.878, "c": 6.123}, "sites": [["Fr", "4e", 0.25, 0.25, 0], ["Fr", "4j", 0, 0.1942, 0.5], ["Rb", "4h", 0.3058, 0, 0.5], ["Si", "2a", 0, 0, 0], ["Si", "2b", 0.5, 0, 0], ["F", "4f", 0.25, 0.25, 0.5], ["F", "4g", 0.3537, 0, 0], ["F", "4i", 0, 0.1425, 0], ["F", "8n", 0, 0.3997, 0.1982], ["F", "8o", 0.1041, 0, 0.1968]], "relaxed_in": "r²SCAN", "starting_structure": "a guess, made by putting other elements into another crystal's structure, with its cell estimated from like compounds, by learned potentials and a fit to DFT's volumes"}, "ground_state": {"method": "r²SCAN", "program": "dft", "energy_above_hull_meV_per_atom": 9, "magnetic_order": "none"}, "notes_on_the_results": {"notes": ["Where the asymmetry is near 1, Vzz's sign and axis say little."]}, "run_times": {"this_property": ["r²SCAN single point with electric field gradients (22 atoms, 108 k-points): 16 s on 16 vCPUs (Intel Xeon)."]}}